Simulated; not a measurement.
{"formula": "CrP2O7", "space_group": "P2_1", "property": "refractive index and optical absorption", "method": {"name": "r²SCAN+U by independent particles, moved to HSE06's gap, without excitons, local fields, phonons or spin–orbit coupling", "program": "dft", "known_error": "We have no test on magnets, and in our tests on 54 other crystals with direct gaps over 1.2 eV, it missed the refractive index measured below the gap by 3% on average."}, "notes": ["The onsets share the error of HSE06's gap. In our tests on 44 magnetic insulators of 3d metals, HSE06 missed the measured gap, mostly an edge of absorption, by 0.7 eV on average, and was usually too wide.", "The remaining notes are on the crystal's structure and ground state.", "r²SCAN+U can choose the wrong magnetic order, or give one to a crystal that really has none."], "caution": "Some of these results are doubtful; see the notes after them.", "structure": {"cell": {"a": 4.726, "b": 7.891, "c": 6.898, "beta": 106.08}, "sites": [["Cr", "2a", 0.2224, 0, 0.229], ["P", "2a", 0.2313, 0.7371, 0.6081], ["P", "2a", 0.3862, 0.315, 0.0031], ["O", "2a", 0.0324, 0.1834, 0.3219], ["O", "2a", 0.1379, 0.8399, 0.4188], ["O", "2a", 0.1406, 0.4448, 0.9545], ["O", "2a", 0.2828, 0.1351, 0.0114], ["O", "2a", 0.4186, 0.8237, 0.1406], ["O", "2a", 0.4211, 0.8639, 0.7756], ["O", "2a", 0.4262, 0.5833, 0.5955]], "relaxed_in": "r²SCAN+U (U = 1 eV on Cr)", "starting_structure": "a calculated one from the Materials Project"}, "values": {"refractive_index_at_long_wavelengths": 1.99, "electronic_permittivity": 3.97, "refractive_index_at_589_nm": 2.78, "refractive_index_at_589_nm_by_polarisation": {"at 8° from c": 2.32, "along b": 2.51, "nearly perpendicular to the bc plane": 3.38}, "birefringence_at_long_wavelengths": 0.29, "birefringence_at_589_nm": 1.065, "abbe_number": null, "onset_of_direct_absorption_at_1_per_μm_eV": 2.09, "onset_above_band_gap_eV": 0.0, "onset_of_direct_absorption_at_10_per_μm_eV": 2.17, "direct_absorption_at_589_nm_per_μm": 2.5, "efficiency_of_an_ideal_solar_cell_0.5_μm_thick_by_direct_absorption_percent": 20.8}, "ground_state": {"method": "r²SCAN+U", "program": "dft", "energy_above_hull_meV_per_atom": 24, "magnetic_order": "ferromagnetic"}, "notes_on_the_results": {"notes": ["Every transition is moved up by 1.39 eV, which makes the least direct gap 2.09 eV, as in HSE06. That is also its band gap.", "The transition across r²SCAN+U's least direct gap, at Γ, is forbidden or nearly so: its Kane energy 2|p|²/m is under 0.01 eV. No transition at that point up to 3.0 eV higher has a mean Kane energy of 1 eV. But absorption is strong just above that gap, so the transition across the least direct gap doesn't describe the edge.", "The polarisations' onsets lie close together: their spread, from where one reaches 1 per μm to where all do, is 0.03 eV.", "Up to 9 eV, the mean ε₂, smoothed, has peaks of 4.4 at 2.3 eV, 2.4 at 2.9 eV, 1.8 at 5.1 eV and 2.8 at 6.3 eV.", "Light of 589 nm lies above the direct gap, so the index there is the real part of a complex one, which we haven't tested and which can change fast with the wavelength. The mean index doesn't rise from 656 nm to 486, where it is 2.31 and 1.55, so it has no Abbe number.", "Sunlight (AM1.5G) offers 12.6 mA/cm² above the band gap of 2.09 eV, of which a film 500 nm thick on a mirror, with no reflection at its front, absorbs 12.6. With only the radiative loss of a perfect absorber with that gap, a film's efficiency would be 20.8%. That is as uncertain as the absorption near the edge.", "The shift exceeds the gap that it corrects, so the strength of the absorption near the edge is uncertain. Where that absorption is strong, the index is uncertain too, even at long wavelengths. In a magnet one shift for all transitions is crude, and those within an ion's own shell, which colour many such crystals, are missing.", "The remaining notes are on the crystal's structure and ground state.", "In our tests on oxides of tetravalent or pentavalent Cr, so narrow a gap in r²SCAN with a U was typically a quarter of HSE06's. So it may be several times too narrow, though the only one that we could set against measurement was too wide."]}, "run_times": {"this_property": ["HSE06 single point with band energies (20 atoms, 36 k-points, bands at 9 k-points, spin-polarised): 1.7 min on 16 vCPUs (AMD EPYC).", "r²SCAN+U single point with independent-particle optics, 2 runs (20 atoms, 160 k-points, spin-polarised): 70 s (1 k-point for the optics, 36 empty bands) and 9.9 min (66 empty bands) on 16 vCPUs (AMD EPYC).", "Together these used 3.4 vCPU-hours."]}}